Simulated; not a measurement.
{"formula": "SrFeTi(PO4)3", "space_group": "R3c", "property": "altermagnetism and spin splitting", "method": {"name": "r²SCAN+U (U = 2.5 eV on Fe and 1.4 eV on Ti)", "program": "dft", "known_error": "Its classing of a given order agreed with a second analysis for all 137 antiferromagnets in our tests, and r²SCAN overstated the largest splitting by 40% in the one metal that we set against photoemission (Yang et al., arXiv:2405.12575)."}, "notes": ["In the calculated order, spins are opposed in all of the Fe–Fe pairs at 6.19 Å and in none at 8.52 Å. The real crystal's pattern can be another.", "The remaining notes are on the crystal's structure and ground state.", "In our tests on oxides, the gap in r²SCAN with a U missed measured ones by 0.5 eV on average, and was about as often too wide as too narrow.", "r²SCAN+U can choose the wrong magnetic order, or give one to a crystal that really has none."], "values": {"is_altermagnet": true, "largest_spin_moment_within_a_sphere_μB": 4.05, "wave_type": "g", "mean_splitting_in_the_top_1_eV_of_filled_states_eV": 0.008, "mean_splitting_in_the_bottom_1_eV_of_empty_states_eV": 0.004, "largest_splitting_in_those_filled_states_eV": 0.051, "is_clearly_below_other_sorts_of_order": true, "best_other_order_less_best_altermagnet_meV_per_magnetic_atom": 6.3}, "structure": {"cell": {"a": 8.515, "c": 22.605}, "sites": [["Sr", "6a", 0, 0, 0.0006], ["Fe", "6a", 0, 0, 0.1483], ["Ti", "6a", 0, 0, 0.3493], ["P", "18b", -0.0011, 0.2881, 0.2478], ["O", "18b", 0.0386, 0.1935, 0.908], ["O", "18b", 0.0365, 0.2111, 0.1927], ["O", "18b", 0.1616, 0.4649, 0.9706], ["O", "18b", 0.1578, 0.4798, 0.2557]], "relaxed_in": "r²SCAN+U (U = 2.5 eV on Fe and 1.4 eV on Ti)", "starting_structure": "a calculated one from the Materials Project"}, "ground_state": {"method": "r²SCAN+U", "program": "dft", "energy_above_hull_meV_per_atom": 4, "magnetic_order": "antiferromagnetic"}, "notes_on_the_results": {"notes": ["It is an altermagnet, of g-wave type. No translation or inversion takes one spin's atoms to the other's, but a glide reflection does. So the two spins' bands are split, with a sign that changes across four surfaces through Γ. Of the orders that were searched, the best that isn't an altermagnet lies 6.3 meV per Fe higher. That compares the best order of each sort on the structure and k-points of the search's rougher runs, and so leaves out what each gains by relaxing. An order that alternates from cell to cell is no altermagnet. For each of the 3 distinct ways to double the cell, the one that is most like this order was also run, with no atom moved from this order's own relaxed structure. The lowest of those, which alternates across the (012) planes, lies 6.3 meV per Fe higher. The energy that is given for the best other order counts the lowest of the doubled cells too.", "The splittings leave out spin–orbit coupling, and are between each band and the same band of the other spin at its k-point. A mean splitting is over a mesh of 251 k-points that is skewed to keep off the planes where symmetry allows no splitting. The largest splitting found in the top 1 eV of the filled states is 0.051 eV, between −0.48 and −0.43 eV from the valence top, at a point near k = (0.14, 0.47, 0.5). Bands are paired in order of energy, which understates a splitting where they cross. Here k is in the reciprocal axes of the conventional cell."]}, "run_times": {"this_property": ["r²SCAN+U single point with band energies (36 atoms, 108 k-points, bands at 125 k-points, spin-polarised): 2.7 min on 16 vCPUs (AMD EPYC).", "r²SCAN+U single point, 4 runs (spin-polarised): from 42 s (36 atoms, 4×4×4 k-mesh) to 2.7 min (72 atoms, 32 k-points) on 16 vCPUs (AMD EPYC), summing to 6.4 min.", "Together these used 2.4 vCPU-hours."]}}